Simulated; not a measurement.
{"formula": "MgTeF6", "space_group": "R-3", "property": "refractive index and optical absorption", "method": {"name": "r²SCAN by independent particles, moved to HSE06's gap, without excitons, local fields, phonons or spin–orbit coupling", "program": "dft", "known_error": "In our tests on 54 crystals with direct gaps over 1.2 eV, it missed the refractive index measured below the gap by 3% on average, while Abbe numbers were about a quarter too high, and absorption near the edge was often only half the measured."}, "notes": ["If p, d or f levels of Te form a band edge, spin–orbit coupling mixes them, which can shrink the spread between polarisations.", "The onsets rest on HSE06's gap, which is too narrow in such halides, and leave out excitons, which lower a real edge and so take back part of that error. In our tests on five, that gap lay from 1.5 eV under the measured edge of absorption to 0.3 above it.", "Coordinates of k are in the reciprocal axes of the conventional cell.", "The remaining notes are on the crystal's structure and ground state.", "The gap of a halide in r²SCAN is typically 25 to 35% too narrow, by our tests.", "With spin–orbit coupling a gap in r²SCAN is usually too narrow, so it needn't be nearer the real one than the gap without."], "caution": "Some of these results are doubtful; see the notes after them.", "structure": {"cell": {"a": 5.287, "c": 14.192}, "sites": [["Mg", "3a", 0, 0, 0], ["Te", "3b", 0, 0, 0.5], ["F", "18f", 0.0094, 0.3838, 0.7482]], "relaxed_in": "r²SCAN", "starting_structure": "a calculated one, made by putting other elements into a structure from the Materials Project or the Crystallography Open Database and relaxing it with the learned potential PET-OMat"}, "values": {"refractive_index_at_long_wavelengths": 1.62, "electronic_permittivity": 2.62, "refractive_index_at_589_nm": 1.65, "birefringence_at_long_wavelengths": 0.0, "birefringence_at_589_nm": 0.0, "abbe_number": 31, "onset_of_direct_absorption_at_1_per_μm_eV": 5.74, "onset_above_band_gap_eV": 0.02, "onset_of_direct_absorption_at_10_per_μm_eV": 5.89, "direct_absorption_at_589_nm_per_μm": 0, "efficiency_of_an_ideal_solar_cell_0.5_μm_thick_by_direct_absorption_percent": 0.0}, "ground_state": {"method": "r²SCAN", "program": "dft", "energy_above_hull_meV_per_atom": 101, "magnetic_order": "none"}, "notes_on_the_results": {"notes": ["Every transition is moved up by 0.90 eV, which makes the least direct gap 5.74 eV, as in HSE06. That is also its band gap, to within 0.02 eV.", "The transition across r²SCAN's least direct gap, at the zone-boundary point k = (0, 0, 1.5), is allowed: its Kane energy 2|p|²/m is 1.82 eV, as a mean over polarisations (0.00 across c and 5.5 along c).", "Some polarisation reaches 1 per μm at 5.74 eV, and at 5.86 eV all of them do, a spread of 0.12 eV. By axis, it is first reached at 5.86 eV across c and 5.74 eV along c.", "Up to 13 eV, the mean ε₂, smoothed by 0.1 eV, has peaks of 7.8 at 6.5 eV, 3.0 at 9.2 eV and 4.2 at 10.5 eV.", "Spin–orbit coupling, which is left out, narrows the least direct gap by 0.21 eV, and may move the onsets by as much."]}, "run_times": {"this_property": ["HSE06 single point with band energies (8 atoms, 4×4×4 k-mesh, bands at 1 k-point): 9 s on 16 vCPUs (Intel Xeon).", "r²SCAN single point with independent-particle optics (8 atoms, 162 k-points, 81-point k-mesh for the optics, 59 bands, k·p interpolation between the k-points): 31 s on 4 vCPUs (AMD EPYC).", "r²SCAN single point with independent-particle optics (8 atoms, 162 k-points, 1 k-point for the optics, 16 empty bands): 7 s on 4 vCPUs (AMD EPYC).", "Together these used 4.9 vCPU-minutes."]}}